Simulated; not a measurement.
{"material": "amorphous SiO₂/largely crystalline HfO₂ with an oxide layer of 75% Ta and 25% B", "family": "dipole layers between amorphous silica and largely crystalline hafnia", "design": {"dopant": "Ta", "codopant": "B", "share": 25}, "added_cations_1e14_per_cm2": {"B": 1.81, "Ta": 5.44}, "method": "Learned potentials made this structure. NEP89 quenched the two films, and PET-MAD relaxed them, and then, with every mass set to 25 u, melted the middle of the stack at 5000 K, held it at 3200 K for 4.5 ps, cooled it to 1400 K in 9 ps and then to 100 K, and relaxed it. r²SCAN at 500 eV (PAW, Γ point, dipole correction) then relaxed it for up to 12 steps, towards 0.12 eV/Å. Atoms tagged 0 stayed where the potentials put them, and those tagged 2 moved as one body. The undoped stacks' and crystalline oxides' values were calculated beforehand in the DFT code, with the same PAW files. A threshold shift is the vacuum step of a blank, which is the same stack with a layer of HfO₂, less this stack's.", "check_against_measurements": "This method missed its check: for six elements, differences between mean shifts were 0.32 V off, where 0.25 was allowed and predicting no change gives 0.44. That supports a large change's direction, and not its size. The other quantities are unchecked.", "limits": "There is no silicon channel, gate metal or fixed charge, and the layer was put at the interface by hand. The potentials have no explicit long-range electrostatics. PET-MAD's energies favour large dipoles more than r²SCAN's do, so it probably exaggerates differences between layers. The slab's free faces can set its gap. The melt's height is fixed by an assumed volume for each oxide, which the added thickness mostly repeats.", "note": "This is one small glass. Its step scatters from glass to glass by 0.6 to 1.2 V, depending on the layer, so only the mean of many is a prediction. A state's shares are as the DFT code divides it among the atoms, and another division would give other shares.", "zero_of_the_shifts": "The blank only adds HfO₂ to HfO₂, which should shift nothing, yet its vacuum step lies 0.26 ± 0.05 V from that of the stack with no layer, for an unknown cause. So the zero of these shifts is unsure by about that much, and those from the blank were mostly more negative than the measured ones. This layer's mean shift is negative from the blank and positive from the stack with no layer, so the calculation doesn't show which way it moves a threshold.", "threshold_shift_of_all_cells_V": {"mean": -0.189, "standard_error": 0.071, "cells": 127, "mean_from_the_stack_with_no_layer": 0.075}, "r2SCAN": {"vacuum_step_hafnia_less_silica_eV": -1.254, "slab_gap_eV": 3.857, "highest_filled_state_shares": {"O": 0.95, "Si": 0.0, "Hf": 0.05, "B": 0.0, "Ta": 0.0}, "lowest_empty_state_shares": {"O": 0.39, "Si": 0.0, "Hf": 0.16, "B": 0.0, "Ta": 0.45}, "threshold_shift_V": 0.286, "largest_force_left_eV_per_angstrom": 1.42, "dopants": {"B": {"effective_coordination_number": 2.97, "oxygen_bond_angstrom": 1.372, "share_of_its_oxygens_on_Si": 0.5, "share_of_its_oxygens_on_Hf": 0.33}, "Ta": {"effective_coordination_number": 5.11, "oxygen_bond_angstrom": 1.945, "share_of_its_oxygens_on_Si": 0.18, "share_of_its_oxygens_on_Hf": 0.71}}, "Si_O_Si_bridges": 44, "oxygens_on_one_Si": 8, "O_O_bonds": 0}, "structure_from_the_learned_potentials": {"cell_angstrom": [10.5, 10.5, 30.0], "elements": "O O O Si O O Si O O Si Si Si O O Si Si O Si O Si O Si Si Si O O Si O Si O O O Si Si O O Si O O Si O O Si O O O O O O O O O O Si O Si Si O O Si O O O O O O O O Si O O O O Hf Hf O O O O O O O O Hf Hf O O Hf O O O Hf O O O O Hf Hf O O O O Hf O Hf O O O Hf O Hf Hf O O O O O Hf Hf Hf O O O Hf Hf O O Hf O Hf O O O Hf O Hf O O O O Hf O Hf O B O O O Ta O O O O B O O Ta O O O Ta O Ta O O Ta O Ta O O", "tags": "01101111001111000100001000001101110101111011110100001100111001111000101021211221222121121211111111222211122221221211122112212211122222112112221111111111111111111111111111", "positions_angstrom": [[9.99, 1.163, 5.609], [5.012, 3.409, 18.541], [3.677, 8.338, 12.734], [6.334, 0.602, 7.399], [10.252, 8.054, 9.533], [7.39, 5.458, 12.525], [8.301, 4.21, 11.99], [0.467, 9.212, 11.623], [8.33, 4.993, 8.102], [7.31, 4.896, 9.366], [0.138, 1.624, 9.454], [3.69, 7.556, 9.566], [8.414, 9.496, 10.633], [0.8, 2.804, 10.318], [10.016, 8.405, 7.99], [2.273, 7.023, 7.219], [2.165, 5.665, 6.321], [7.464, 6.812, 11.635], [5.89, 4.426, 8.685], [10.462, 2.546, 6.398], [2.137, 4.033, 8.39], [7.879, 7.685, 6.176], [3.894, 3.063, 12.259], [8.198, 4.75, 6.485], [9.816, 9.944, 7.489], [5.176, 10.099, 6.847], [4.969, 8.501, 7.069], [7.59, 0.715, 6.381], [6.205, 1.168, 12.615], [7.255, 6.356, 10.081], [8.616, 7.689, 7.613], [5.405, 2.558, 12.426], [0.76, 5.135, 12.31], [9.661, 8.551, 10.947], [2.608, 6.528, 8.744], [7.752, 3.829, 10.496], [9.007, 10.452, 6.164], [1.161, 4.093, 13.469], [3.344, 3.101, 10.726], [7.855, 0.384, 10.088], [2.592, 0.054, 11.942], [3.49, 7.952, 6.625], [4.764, 7.231, 12.355], [8.946, 7.442, 11.87], [9.127, 1.34, 9.895], [3.038, 2.155, 13.343], [8.546, 9.016, 5.412], [9.785, 4.784, 11.785], [6.987, 0.029, 8.764], [0.841, 7.789, 7.268], [8.214, 6.169, 5.642], [1.482, 3.083, 6.038], [4.28, 6.748, 10.85], [3.677, 9.92, 12.962], [6.249, 7.796, 6.331], [5.566, 3.624, 7.286], [2.033, 3.817, 10.02], [6.277, 7.793, 12.105], [1.115, 0.329, 9.661], [2.477, 4.132, 6.806], [10.492, 2.224, 7.981], [8.204, 3.062, 13.063], [6.97, 1.034, 11.223], [2.734, 8.801, 10.016], [3.87, 4.571, 12.806], [5.664, 2.043, 7.599], [4.088, 3.887, 6.658], [4.992, 8.235, 8.658], [1.733, 9.822, 10.782], [6.736, 4.058, 6.238], [1.689, 5.107, 10.964], [9.41, 3.754, 6.055], [3.549, 0.405, 22.574], [6.415, 2.126, 19.29], [2.136, 5.662, 23.059], [4.806, 8.024, 18.859], [10.158, 2.129, 20.827], [8.757, 2.163, 24.539], [8.759, 9.159, 24.54], [2.3, 5.596, 20.826], [1.021, 0.412, 22.774], [6.272, 3.914, 22.774], [0.7, 9.163, 24.586], [8.663, 7.324, 20.435], [10.053, 0.412, 24.166], [7.553, 0.318, 19.073], [5.0, 9.242, 20.964], [2.138, 9.162, 23.059], [4.792, 5.728, 20.396], [8.758, 5.664, 24.541], [1.456, 0.945, 15.608], [8.918, 3.912, 20.381], [2.507, 3.916, 18.763], [1.975, 7.453, 19.019], [7.707, 5.632, 20.954], [4.368, 5.78, 17.179], [3.614, 7.34, 20.438], [5.723, 7.124, 17.271], [8.801, 7.406, 22.581], [3.507, 9.16, 24.532], [8.801, 0.407, 22.583], [0.699, 2.163, 24.587], [0.336, 9.781, 15.941], [7.635, 9.169, 20.964], [9.084, 0.385, 20.443], [6.273, 0.414, 22.773], [3.548, 3.909, 22.576], [1.02, 3.912, 22.771], [4.801, 7.412, 24.161], [10.482, 3.786, 19.0], [7.389, 9.163, 23.067], [2.136, 2.163, 23.058], [7.766, 3.528, 18.85], [5.947, 2.162, 24.587], [4.218, 1.576, 16.534], [5.206, 8.946, 16.467], [10.072, 5.95, 20.153], [4.8, 0.411, 24.159], [10.053, 3.911, 24.165], [1.097, 2.179, 19.416], [2.431, 2.216, 20.929], [1.022, 7.411, 22.773], [6.274, 7.414, 22.776], [3.898, 3.988, 20.359], [4.801, 3.912, 24.16], [5.948, 5.662, 24.588], [7.658, 2.13, 20.952], [3.994, 3.792, 16.798], [4.968, 2.194, 20.747], [7.388, 2.163, 23.066], [3.506, 2.16, 24.529], [3.508, 5.663, 24.531], [0.701, 5.661, 24.586], [10.053, 7.411, 24.165], [10.146, 8.983, 20.289], [1.125, 5.521, 18.988], [3.55, 7.408, 22.574], [5.113, 0.307, 18.903], [10.465, 0.558, 18.894], [8.798, 3.91, 22.583], [7.388, 5.663, 23.068], [5.947, 9.164, 24.587], [3.762, 0.469, 20.517], [2.156, 3.558, 15.979], [4.554, 5.03, 13.912], [9.202, 0.407, 15.655], [10.463, 8.806, 17.637], [4.918, 6.345, 13.734], [8.722, 1.915, 14.573], [7.299, 7.785, 18.828], [3.392, 10.079, 14.547], [0.849, 6.618, 13.01], [7.12, 1.013, 13.949], [0.141, 7.091, 14.073], [10.394, 1.858, 13.788], [7.424, 6.136, 16.573], [3.824, 10.273, 16.336], [9.661, 6.225, 14.634], [8.85, 3.468, 15.755], [10.376, 5.773, 17.299], [9.034, 5.34, 16.14], [4.783, 4.274, 15.009], [1.613, 2.52, 14.508], [0.335, 8.306, 14.631], [2.372, 0.486, 19.046], [6.231, 9.306, 19.528], [2.296, 9.472, 17.098], [1.169, 9.314, 19.011], [5.134, 10.477, 12.677], [2.388, 9.211, 20.836]]}, "structure_after_r2SCAN": {"cell_angstrom": [10.5, 10.5, 30.0], "elements": "O O O Si O O Si O O Si Si Si O O Si Si O Si O Si O Si Si Si O O Si O Si O O O Si Si O O Si O O Si O O Si O O O O O O O O O O Si O Si Si O O Si O O O O O O O O Si O O O O Hf Hf O O O O O O O O Hf Hf O O Hf O O O Hf O O O O Hf Hf O O O O Hf O Hf O O O Hf O Hf Hf O O O O O Hf Hf Hf O O O Hf Hf O O Hf O Hf O O O Hf O Hf O O O O Hf O Hf O B O O O Ta O O O O B O O Ta O O O Ta O Ta O O Ta O Ta O O", "tags": "01101111001111000100001000001101110101111011110100001100111001111000101021211221222121121211111111222211122221221211122112212211122222112112221111111111111111111111111111", "positions_angstrom": [[9.99, 1.163, 5.609], [4.083, 3.752, 18.548], [3.697, 8.386, 12.816], [6.334, 0.602, 7.399], [10.232, 8.059, 9.534], [7.392, 5.407, 12.524], [8.315, 4.202, 11.895], [0.403, 9.246, 11.601], [8.33, 4.993, 8.102], [7.31, 4.896, 9.366], [0.17, 1.625, 9.454], [3.678, 7.577, 9.575], [8.335, 9.468, 10.639], [0.79, 2.828, 10.321], [10.016, 8.405, 7.99], [2.273, 7.023, 7.219], [2.165, 5.665, 6.321], [7.443, 6.789, 11.659], [5.89, 4.426, 8.685], [10.462, 2.546, 6.398], [2.137, 4.033, 8.39], [7.879, 7.685, 6.176], [3.886, 3.125, 12.177], [8.198, 4.75, 6.485], [9.816, 9.944, 7.489], [5.176, 10.099, 6.847], [4.969, 8.501, 7.069], [7.59, 0.715, 6.381], [6.16, 1.236, 12.526], [7.23, 6.34, 10.106], [8.616, 7.689, 7.613], [5.407, 2.648, 12.353], [0.717, 5.2, 12.16], [9.612, 8.565, 10.93], [2.608, 6.528, 8.744], [7.728, 3.785, 10.444], [9.007, 10.452, 6.164], [1.135, 4.104, 13.243], [3.349, 3.121, 10.644], [7.864, 0.382, 10.076], [2.5, 0.017, 12.079], [3.49, 7.952, 6.625], [4.735, 7.254, 12.399], [8.917, 7.447, 11.859], [9.178, 1.273, 9.888], [3.02, 2.231, 13.236], [8.546, 9.016, 5.412], [9.749, 4.86, 11.61], [6.987, 0.029, 8.764], [0.841, 7.789, 7.268], [8.214, 6.169, 5.642], [1.482, 3.083, 6.038], [4.271, 6.805, 10.881], [3.722, 9.976, 13.01], [6.249, 7.796, 6.331], [5.566, 3.624, 7.286], [2.022, 3.833, 9.992], [6.275, 7.754, 12.194], [1.177, 0.363, 9.689], [2.477, 4.132, 6.806], [10.492, 2.224, 7.981], [8.297, 3.0, 12.899], [7.042, 1.114, 11.209], [2.722, 8.812, 10.058], [3.86, 4.661, 12.646], [5.664, 2.043, 7.599], [4.088, 3.887, 6.658], [4.992, 8.235, 8.658], [1.724, 9.835, 10.832], [6.736, 4.058, 6.238], [1.684, 5.173, 10.856], [9.41, 3.754, 6.055], [2.457, 0.475, 22.382], [5.335, 2.224, 19.055], [1.044, 5.732, 22.867], [3.951, 7.83, 18.688], [9.022, 2.232, 20.648], [7.665, 2.233, 24.346], [7.667, 9.229, 24.348], [1.231, 5.669, 20.69], [-0.071, 0.482, 22.582], [5.18, 3.984, 22.582], [-0.393, 9.233, 24.394], [7.603, 7.374, 20.271], [8.961, 0.482, 23.974], [6.429, 0.409, 18.823], [3.895, 9.306, 20.638], [1.045, 9.232, 22.867], [3.725, 5.788, 20.428], [7.666, 5.734, 24.349], [1.654, 0.827, 15.356], [7.857, 4.021, 20.174], [1.519, 4.049, 18.607], [0.99, 7.532, 18.904], [6.625, 5.686, 20.761], [3.704, 5.978, 16.836], [2.65, 7.427, 20.252], [5.14, 7.23, 17.018], [7.708, 7.476, 22.389], [2.415, 9.23, 24.34], [7.709, 0.478, 22.391], [-0.394, 2.233, 24.395], [0.241, 9.798, 15.738], [6.519, 9.239, 20.717], [7.911, 0.478, 20.243], [5.181, 0.484, 22.581], [2.455, 3.979, 22.384], [-0.073, 3.982, 22.579], [3.708, 7.482, 23.968], [9.45, 3.892, 18.81], [6.297, 9.233, 22.874], [1.043, 2.233, 22.866], [6.751, 3.551, 18.64], [4.854, 2.232, 24.395], [3.856, 1.911, 16.602], [4.872, 9.241, 16.799], [8.997, 6.01, 19.957], [3.708, 0.481, 23.967], [8.961, 3.982, 23.973], [-0.045, 2.236, 19.268], [1.319, 2.276, 20.741], [-0.07, 7.481, 22.581], [5.182, 7.484, 22.583], [2.826, 4.071, 20.237], [3.708, 3.982, 23.968], [4.855, 5.732, 24.396], [6.534, 2.179, 20.737], [3.333, 4.019, 16.693], [3.863, 2.198, 20.499], [6.295, 2.233, 22.873], [2.413, 2.23, 24.337], [2.415, 5.733, 24.338], [-0.392, 5.731, 24.393], [8.96, 7.481, 23.973], [9.058, 8.994, 20.072], [0.148, 5.602, 18.884], [2.457, 7.478, 22.382], [3.908, 0.321, 18.622], [9.339, 0.596, 18.805], [7.706, 3.98, 22.391], [6.296, 5.733, 22.875], [4.855, 9.234, 24.395], [2.655, 0.528, 20.314], [1.566, 3.556, 15.831], [4.347, 5.066, 13.871], [9.207, 0.616, 15.634], [9.862, 8.942, 17.291], [4.808, 6.364, 13.799], [8.531, 2.018, 14.574], [6.44, 7.819, 18.601], [3.755, 10.205, 14.607], [0.784, 6.64, 12.926], [6.963, 1.105, 13.952], [-0.067, 7.13, 13.882], [10.276, 1.871, 13.785], [6.856, 6.298, 16.216], [3.364, 10.6, 16.429], [9.323, 6.345, 14.306], [8.417, 3.622, 15.629], [9.657, 5.95, 17.082], [8.499, 5.554, 15.76], [4.327, 4.265, 14.952], [1.466, 2.534, 14.287], [0.144, 8.34, 14.441], [1.236, 0.561, 18.834], [5.154, 9.33, 19.18], [1.891, 9.482, 16.981], [0.127, 9.376, 18.922], [5.098, 10.539, 12.416], [1.313, 9.304, 20.687]]}, "run_times": ["melt and quench of 2 cells with the learned potential PET-MAD, 64 runs (170 atoms): 2,229 to 7,857 s each on 4 vCPUs (AMD EPYC, Intel Xeon).", "r²SCAN relaxation, 128 runs (170 atoms): 117 to 1,176 s each on 16 vCPUs (AMD EPYC, Intel Xeon).", "HSE06 single point, 4 runs (170 atoms): 427 to 1,407 s each on 16 vCPUs (AMD EPYC, Intel Xeon)."]}